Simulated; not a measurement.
{"material": "amorphous Si₀.₉Al₀.₁O₁.₄₂N₀.₃₅ on 4H-SiC", "family": "amorphous insulators on GaN and silicon carbide", "design": {"channel": "4H-SiC", "host": "Si", "guest": "Al", "share": 0.1, "nitrogen": 0.2}, "what": "one periodic stack of amorphous Si₀.₉Al₀.₁O₁.₄₂N₀.₃₅ and 4H-SiC(0001), with two interfaces", "formula": "Al4C120H24N16O66Si156", "method": "Quenched from the melt with the learned potential PET-MAD, and partly relaxed in r²SCAN with the channel's inner planes held. The barriers use this stack's line-up, HSE06 edges for the channel, and dielectric-dependent PBE0 edges for the vibrating glass. The channel is two mirrored halves, whose backs are capped with hydrogen and face each other across a gap.", "check_against_measurements": {"summary": "Barriers for holes were compared with 18 photoemission values from three groups, mostly of simple oxides on GaN. A change of insulator within one group's values was 0.63 eV off, against 1.03 eV for predicting no change, but among the metal oxides alone it was hardly better than predicting no change. Barriers for electrons failed the same check (1.6 eV off, no better than no change), and oxynitrides, the interface's own dipole and the other properties are unchecked.", "properties": {"barrier for holes": {"bar": "missed, with an error in a change of 0.63 eV, where 0.5 was allowed and predicting no change gives 1.03", "least_change_taken_as_resolved": "0.65 eV"}}, "failed": {"barrier for electrons": "an error in a change of 1.63 eV, against a bar of 0.50 and 1.60 for predicting no change"}}, "known_limit": "Against 12 measured cases on GaN and SiC, ten of this method's conduction edges were within about 0.8 eV, as often high as low. MgO's was about 3 eV too low, and that of an oxide of Al and Ti 1.5 eV too high. So a change in the barrier for electrons between insulators was no better than predicting none.", "caveats": ["By our own rule, a cell is partly crystallised if its cations' strongest Bragg peak is over half a perfect crystal's. Glassy ones have 0.15 to 0.4 of it, and some lie between.", "The hybrid's gaps of these glasses can miss those of real films by about 2 eV either way. Silica's is 9.9 eV against a measured 8.9 (Afanas'ev and Stesmans, 2000), and MgO's barriers on GaN are 2.3 eV for holes and 0.1 for electrons, against a measured 1.2 and 2.8 (Supardan and colleagues, 2019)."], "against_photoemission": "This very pair wasn't compared. In the check's SiO₂ on 4H-SiC, the insulator's conduction edge over the channel's valence edge is 0.13 eV above one group's measured value, and the barrier for holes is 0.88 eV above one group's measured value. Nitrogen moves the valence edge, and this design may miss by another amount.", "quench_ps": 13.8, "partly_crystallised": false, "strongest_bragg_peak_of_the_cations": 0.205, "barriers_ev": {"electrons": 1.686, "holes": 2.359}, "r2scan_gap_at_one_k_point_ev": 0.386, "largest_force_left_ev_angstrom": 0.132, "structure_from_learned_potential": {"lattice_angstrom": [[9.228, 5.328, 0.0], [-9.228, 5.328, 0.0], [0.0, 0.0, 45.686]], "sites_fractional": [["Si", 0.0045, 0.5019, 0.6048], ["Si", 0.1666, 0.8386, 0.6027], ["Si", 0.9959, 0.0069, 0.5995], ["Si", 0.1748, 0.3382, 0.6001], ["Si", 0.3417, 0.6719, 0.6009], ["Si", 0.3259, 0.1664, 0.6006], ["Si", 0.5066, 0.5071, 0.599], ["Si", 0.6665, 0.8405, 0.6001], ["Si", 0.4973, 0.995, 0.6008], ["Si", 0.6587, 0.334, 0.6005], ["Si", 0.8354, 0.6706, 0.6002], ["Si", 0.8321, 0.1711, 0.5976], ["C", 0.168, 0.6696, 0.5892], ["C", 0.3328, 0.0024, 0.5876], ["C", 0.1645, 0.1688, 0.5855], ["C", 0.3374, 0.5049, 0.5861], ["C", 0.5002, 0.8351, 0.5848], ["C", 0.4948, 0.3338, 0.5859], ["C", 0.6709, 0.6736, 0.5859], ["C", 0.8323, 0.0049, 0.5845], ["C", 0.663, 0.1682, 0.5866], ["C", 0.835, 0.5001, 0.5881], ["C", 0.0017, 0.8393, 0.5872], ["C", 0.0044, 0.3383, 0.5878], ["Si", 0.1664, 0.6671, 0.5462], ["Si", 0.333, 0.0001, 0.5455], ["Si", 0.1662, 0.167, 0.5446], ["Si", 0.3342, 0.5011, 0.5449], ["Si", 0.4999, 0.8335, 0.5445], ["Si", 0.4988, 0.333, 0.5448], ["Si", 0.6675, 0.6681, 0.5448], ["Si", 0.8329, 0.0004, 0.5441], ["Si", 0.6653, 0.1664, 0.5449], ["Si", 0.8343, 0.4999, 0.5458], ["Si", 0.0005, 0.8345, 0.5453], ["Si", 0.0012, 0.335, 0.5454], ["C", 0.1667, 0.5, 0.5311], ["C", 0.3333, 0.8333, 0.5311], ["C", 0.1667, 1.0, 0.5311], ["C", 0.3333, 0.3333, 0.5311], ["C", 0.5, 0.6667, 0.5311], ["C", 0.5, 0.1667, 0.5311], ["C", 0.6667, 0.5, 0.5311], ["C", 0.8333, 0.8333, 0.5311], ["C", 0.6667, 1.0, 0.5311], ["C", 0.8333, 0.3333, 0.5311], ["C", 0.0, 0.6667, 0.5311], ["C", 0.0, 0.1667, 0.5311], ["Si", 0.1667, 0.5, 0.4896], ["Si", 0.3333, 0.8333, 0.4896], ["Si", 0.1667, 1.0, 0.4896], ["Si", 0.3333, 0.3333, 0.4896], ["Si", 0.5, 0.6667, 0.4896], ["Si", 0.5, 0.1667, 0.4896], ["Si", 0.6667, 0.5, 0.4896], ["Si", 0.8333, 0.8333, 0.4896], ["Si", 0.6667, 1.0, 0.4896], ["Si", 0.8333, 0.3333, 0.4896], ["Si", 0.0, 0.6667, 0.4896], ["Si", 0.0, 0.1667, 0.4896], ["C", 0.1667, 0.6667, 0.4758], ["C", 0.3333, 0.0, 0.4758], ["C", 0.1667, 0.1667, 0.4758], ["C", 0.3333, 0.5, 0.4758], ["C", 0.5, 0.8333, 0.4758], ["C", 0.5, 0.3333, 0.4758], ["C", 0.6667, 0.6667, 0.4758], ["C", 0.8333, 0.0, 0.4758], ["C", 0.6667, 0.1667, 0.4758], ["C", 0.8333, 0.5, 0.4758], ["C", 0.0, 0.8333, 0.4758], ["C", 0.0, 0.3333, 0.4758], ["Si", 0.1667, 0.6667, 0.4345], ["Si", 0.3333, 0.0, 0.4345], ["Si", 0.1667, 0.1667, 0.4345], ["Si", 0.3333, 0.5, 0.4345], ["Si", 0.5, 0.8333, 0.4345], ["Si", 0.5, 0.3333, 0.4345], ["Si", 0.6667, 0.6667, 0.4345], ["Si", 0.8333, 0.0, 0.4345], ["Si", 0.6667, 0.1667, 0.4345], ["Si", 0.8333, 0.5, 0.4345], ["Si", 0.0, 0.8333, 0.4345], ["Si", 0.0, 0.3333, 0.4345], ["C", 1.0, 0.5, 0.4208], ["C", 0.1667, 0.8333, 0.4208], ["C", 0.0, 0.0, 0.4208], ["C", 0.1667, 0.3333, 0.4208], ["C", 0.3333, 0.6667, 0.4208], ["C", 0.3333, 0.1667, 0.4208], ["C", 0.5, 0.5, 0.4208], ["C", 0.6667, 0.8333, 0.4208], ["C", 0.5, 1.0, 0.4208], ["C", 0.6667, 0.3333, 0.4208], ["C", 0.8333, 0.6667, 0.4208], ["C", 0.8333, 0.1667, 0.4208], ["Si", 1.0, 0.5, 0.3794], ["Si", 0.1667, 0.8333, 0.3794], ["Si", 0.0, 0.0, 0.3794], ["Si", 0.1667, 0.3333, 0.3794], ["Si", 0.3333, 0.6667, 0.3794], ["Si", 0.3333, 0.1667, 0.3794], ["Si", 0.5, 0.5, 0.3794], ["Si", 0.6667, 0.8333, 0.3794], ["Si", 0.5, 1.0, 0.3794], ["Si", 0.6667, 0.3333, 0.3794], ["Si", 0.8333, 0.6667, 0.3794], ["Si", 0.8333, 0.1667, 0.3794], ["C", 0.1667, 0.6667, 0.3656], ["C", 0.3333, 0.0, 0.3656], ["C", 0.1667, 0.1667, 0.3656], ["C", 0.3333, 0.5, 0.3656], ["C", 0.5, 0.8333, 0.3656], ["C", 0.5, 0.3333, 0.3656], ["C", 0.6667, 0.6667, 0.3656], ["C", 0.8333, 0.0, 0.3656], ["C", 0.6667, 0.1667, 0.3656], ["C", 0.8333, 0.5, 0.3656], ["C", 0.0, 0.8333, 0.3656], ["C", 0.0, 0.3333, 0.3656], ["H", 0.1667, 0.6667, 0.3422], ["H", 0.3333, 0.0, 0.3422], ["H", 0.1667, 0.1667, 0.3422], ["H", 0.3333, 0.5, 0.3422], ["H", 0.5, 0.8333, 0.3422], ["H", 0.5, 0.3333, 0.3422], ["H", 0.6667, 0.6667, 0.3422], ["H", 0.8333, 0.0, 0.3422], ["H", 0.6667, 0.1667, 0.3422], ["H", 0.8333, 0.5, 0.3422], ["H", 0.0, 0.8333, 0.3422], ["H", 0.0, 0.3333, 0.3422], ["Si", 0.0011, 0.5006, 0.0001], ["Si", 0.1659, 0.8344, 0.9988], ["Si", 0.0035, 0.0044, 0.0064], ["Si", 0.1644, 0.3389, 0.0008], ["Si", 0.341, 0.6672, 0.0003], ["Si", 0.3381, 0.178, 0.9991], ["Si", 0.5025, 0.5024, 0.0021], ["Si", 0.6642, 0.8304, 0.9994], ["Si", 0.4924, 0.9992, 0.998], ["Si", 0.6682, 0.3384, 0.0016], ["Si", 0.8379, 0.6693, 0.0008], ["Si", 0.8351, 0.171, 0.9978], ["C", 0.1712, 0.6702, 0.0124], ["C", 0.3296, 0.0041, 0.0125], ["C", 0.1693, 0.1705, 0.0141], ["C", 0.3362, 0.5014, 0.0151], ["C", 0.5029, 0.8382, 0.0137], ["C", 0.5017, 0.3367, 0.0152], ["C", 0.6698, 0.6687, 0.0141], ["C", 0.833, 0.0011, 0.0118], ["C", 0.6654, 0.1665, 0.0118], ["C", 0.836, 0.5031, 0.0145], ["C", 0.0034, 0.8365, 0.0142], ["C", 0.9962, 0.3336, 0.0145], ["Si", 0.1681, 0.6675, 0.0545], ["Si", 0.3327, 0.0007, 0.0544], ["Si", 0.1678, 0.1674, 0.0558], ["Si", 0.3339, 0.5005, 0.0556], ["Si", 0.5003, 0.8342, 0.0548], ["Si", 0.4999, 0.3337, 0.0558], ["Si", 0.6666, 0.6665, 0.0554], ["Si", 0.8326, 0.0005, 0.0552], ["Si", 0.6666, 0.1665, 0.0542], ["Si", 0.8335, 0.5001, 0.0554], ["Si", 0.0012, 0.8337, 0.056], ["Si", 0.9987, 0.3334, 0.0552], ["C", 0.1667, 0.5, 0.0688], ["C", 0.3333, 0.8333, 0.0688], ["C", 0.1667, 1.0, 0.0688], ["C", 0.3333, 0.3333, 0.0688], ["C", 0.5, 0.6667, 0.0688], ["C", 0.5, 0.1667, 0.0688], ["C", 0.6667, 0.5, 0.0688], ["C", 0.8333, 0.8333, 0.0688], ["C", 0.6667, 1.0, 0.0688], ["C", 0.8333, 0.3333, 0.0688], ["C", 0.0, 0.6667, 0.0688], ["C", 0.0, 0.1667, 0.0688], ["Si", 0.1667, 0.5, 0.1102], ["Si", 0.3333, 0.8333, 0.1102], ["Si", 0.1667, 1.0, 0.1102], ["Si", 0.3333, 0.3333, 0.1102], ["Si", 0.5, 0.6667, 0.1102], ["Si", 0.5, 0.1667, 0.1102], ["Si", 0.6667, 0.5, 0.1102], ["Si", 0.8333, 0.8333, 0.1102], ["Si", 0.6667, 1.0, 0.1102], ["Si", 0.8333, 0.3333, 0.1102], ["Si", 0.0, 0.6667, 0.1102], ["Si", 0.0, 0.1667, 0.1102], ["C", 0.1667, 0.6667, 0.124], ["C", 0.3333, 0.0, 0.124], ["C", 0.1667, 0.1667, 0.124], ["C", 0.3333, 0.5, 0.124], ["C", 0.5, 0.8333, 0.124], ["C", 0.5, 0.3333, 0.124], ["C", 0.6667, 0.6667, 0.124], ["C", 0.8333, 0.0, 0.124], ["C", 0.6667, 0.1667, 0.124], ["C", 0.8333, 0.5, 0.124], ["C", 0.0, 0.8333, 0.124], ["C", 0.0, 0.3333, 0.124], ["Si", 0.1667, 0.6667, 0.1653], ["Si", 0.3333, 0.0, 0.1653], ["Si", 0.1667, 0.1667, 0.1653], ["Si", 0.3333, 0.5, 0.1653], ["Si", 0.5, 0.8333, 0.1653], ["Si", 0.5, 0.3333, 0.1653], ["Si", 0.6667, 0.6667, 0.1653], ["Si", 0.8333, 0.0, 0.1653], ["Si", 0.6667, 0.1667, 0.1653], ["Si", 0.8333, 0.5, 0.1653], ["Si", 0.0, 0.8333, 0.1653], ["Si", 0.0, 0.3333, 0.1653], ["C", 1.0, 0.5, 0.179], ["C", 0.1667, 0.8333, 0.179], ["C", 0.0, 0.0, 0.179], ["C", 0.1667, 0.3333, 0.179], ["C", 0.3333, 0.6667, 0.179], ["C", 0.3333, 0.1667, 0.179], ["C", 0.5, 0.5, 0.179], ["C", 0.6667, 0.8333, 0.179], ["C", 0.5, 1.0, 0.179], ["C", 0.6667, 0.3333, 0.179], ["C", 0.8333, 0.6667, 0.179], ["C", 0.8333, 0.1667, 0.179], ["Si", 1.0, 0.5, 0.2205], ["Si", 0.1667, 0.8333, 0.2205], ["Si", 0.0, 0.0, 0.2205], ["Si", 0.1667, 0.3333, 0.2205], ["Si", 0.3333, 0.6667, 0.2205], ["Si", 0.3333, 0.1667, 0.2205], ["Si", 0.5, 0.5, 0.2205], ["Si", 0.6667, 0.8333, 0.2205], ["Si", 0.5, 1.0, 0.2205], ["Si", 0.6667, 0.3333, 0.2205], ["Si", 0.8333, 0.6667, 0.2205], ["Si", 0.8333, 0.1667, 0.2205], ["C", 0.1667, 0.6667, 0.2343], ["C", 0.3333, 0.0, 0.2343], ["C", 0.1667, 0.1667, 0.2343], ["C", 0.3333, 0.5, 0.2343], ["C", 0.5, 0.8333, 0.2343], ["C", 0.5, 0.3333, 0.2343], ["C", 0.6667, 0.6667, 0.2343], ["C", 0.8333, 0.0, 0.2343], ["C", 0.6667, 0.1667, 0.2343], ["C", 0.8333, 0.5, 0.2343], ["C", 0.0, 0.8333, 0.2343], ["C", 0.0, 0.3333, 0.2343], ["H", 0.1667, 0.6667, 0.2577], ["H", 0.3333, 0.0, 0.2577], ["H", 0.1667, 0.1667, 0.2577], ["H", 0.3333, 0.5, 0.2577], ["H", 0.5, 0.8333, 0.2577], ["H", 0.5, 0.3333, 0.2577], ["H", 0.6667, 0.6667, 0.2577], ["H", 0.8333, 0.0, 0.2577], ["H", 0.6667, 0.1667, 0.2577], ["H", 0.8333, 0.5, 0.2577], ["H", 0.0, 0.8333, 0.2577], ["H", 0.0, 0.3333, 0.2577], ["O", 0.3471, 0.6788, 0.8641], ["O", 0.8442, 0.252, 0.7826], ["O", 0.5651, 0.8929, 0.7738], ["Si", 0.7688, 0.1492, 0.6998], ["Al", 0.5564, 0.1938, 0.9007], ["Si", 0.366, 0.6827, 0.9003], ["O", 0.3177, 0.8713, 0.7871], ["N", 0.7391, 0.1057, 0.7361], ["Si", 0.572, 0.4196, 0.6571], ["O", 0.0152, 0.4923, 0.6411], ["N", 0.1953, 0.5538, 0.9117], ["O", 0.7064, 0.5835, 0.8724], ["Si", 0.7179, 0.8475, 0.6942], ["Si", 0.3743, 0.0384, 0.779], ["N", 0.2925, 0.9946, 0.8518], ["O", 0.3732, 0.6615, 0.9656], ["N", 0.862, 0.326, 0.6863], ["Si", 0.1985, 0.5176, 0.7996], ["O", 0.719, 0.4188, 0.7767], ["N", 0.354, 0.2261, 0.9617], ["O", 0.5599, 0.3512, 0.915], ["O", 0.8708, 0.0516, 0.9112], ["O", 0.5321, 0.5125, 0.6342], ["N", 0.9097, 0.5847, 0.9184], ["Si", 0.2642, 0.2673, 0.6577], ["O", 0.0331, 0.2537, 0.7374], ["O", 0.2229, 0.3863, 0.8102], ["Al", 0.7157, 0.2369, 0.6571], ["Si", 0.2255, 0.9782, 0.8885], ["Si", 0.2222, 0.5493, 0.7331], ["O", 0.8211, 0.166, 0.6347], ["O", 0.9749, 0.027, 0.635], ["O", 0.2261, 0.1714, 0.7326], ["Si", 0.9797, 0.7452, 0.9377], ["N", 0.158, 0.3376, 0.9654], ["O", 0.8305, 0.1584, 0.9621], ["Si", 0.6956, 0.9419, 0.751], ["Si", 0.9999, 0.4946, 0.6788], ["Si", 0.4539, 0.7501, 0.8369], ["N", 0.5296, 0.1408, 0.8017], ["O", 0.6518, 0.352, 0.9664], ["O", 0.8448, 0.6717, 0.6353], ["Si", 0.4886, 0.0605, 0.8383], ["Si", 0.9854, 0.9964, 0.9154], ["Al", 0.024, 0.5032, 0.9285], ["N", 0.4911, 0.6416, 0.912], ["O", 0.1477, 0.3658, 0.8665], ["O", 0.7006, 0.5138, 0.6804], ["O", 0.3689, 0.0683, 0.9098], ["O", 0.5905, 0.7239, 0.8434], ["N", 0.8626, 0.0055, 0.7709], ["N", 0.8235, 0.0314, 0.6854], ["O", 0.9137, 0.6223, 0.8117], ["Si", 0.1772, 0.8175, 0.6728], ["Si", 0.1473, 0.3857, 0.9016], ["O", 0.2509, 0.07, 0.7949], ["O", 0.1024, 0.0274, 0.8888], ["Si", 0.8746, 0.8651, 0.753], ["O", 0.3738, 0.6828, 0.6359], ["O", 0.2207, 0.2919, 0.9133], ["O", 0.6171, 0.1036, 0.6832], ["O", 0.142, 0.5033, 0.7663], ["Si", 0.5892, 0.5725, 0.8464], ["Si", 0.9299, 0.5014, 0.8298], ["O", 0.1505, 0.2343, 0.6847], ["Si", 0.1959, 0.0094, 0.727], ["Si", 0.1762, 0.2773, 0.719], ["Si", 0.7137, 0.2807, 0.7941], ["Si", 0.8486, 0.6614, 0.6705], ["O", 0.2919, 0.159, 0.6361], ["O", 0.1902, 0.1801, 0.8417], ["O", 0.0804, 0.5139, 0.8221], ["O", 0.322, 0.8074, 0.677], ["O", 0.8674, 0.6899, 0.9663], ["O", 0.4543, 0.9834, 0.9636], ["Si", 0.2349, 0.0739, 0.8288], ["Si", 0.3944, 0.782, 0.775], ["O", 0.9033, 0.8254, 0.9207], ["O", 0.1465, 0.8247, 0.9613], ["O", 0.1928, 0.9496, 0.6947], ["O", 0.8249, 0.7888, 0.6832], ["O", 0.7841, 0.346, 0.8262], ["O", 0.0756, 0.0624, 0.9463], ["Si", 0.8255, 0.0164, 0.6483], ["O", 0.2051, 0.3466, 0.6355], ["N", 0.0044, 0.6631, 0.6818], ["O", 0.995, 0.5002, 0.9654], ["O", 0.6508, 0.803, 0.9639], ["O", 0.9713, 0.3201, 0.9146], ["O", 0.4238, 0.439, 0.8524], ["O", 0.6882, 0.1654, 0.916], ["O", 0.5215, 0.5123, 0.9636], ["Si", 0.7689, 0.577, 0.7921], ["O", 0.5477, 0.792, 0.686], ["O", 0.4008, 0.8393, 0.9118], ["N", 0.7217, 0.8224, 0.7313], ["O", 0.3446, 0.7141, 0.7426], ["O", 0.2911, 0.4455, 0.7271], ["Si", 0.8921, 0.1718, 0.7578], ["O", 0.1502, 0.8358, 0.9102], ["Si", 0.5101, 0.6672, 0.9468], ["Si", 0.206, 0.2374, 0.9474], ["Si", 0.4695, 0.8277, 0.6572], ["O", 0.5142, 0.9245, 0.8375], ["O", 0.4195, 0.3408, 0.6754], ["Si", 0.2533, 0.3547, 0.843], ["O", 0.1619, 0.8499, 0.6383], ["O", 0.4871, 0.9703, 0.6362], ["O", 0.9295, 0.5344, 0.8645], ["O", 0.3433, 0.0332, 0.7447], ["O", 0.6401, 0.5409, 0.8155], ["O", 0.1246, 0.5292, 0.7049], ["O", 0.8128, 0.7169, 0.7727], ["Al", 0.3244, 0.9082, 0.935], ["Si", 0.5227, 0.3579, 0.9485], ["N", 0.364, 0.6703, 0.8044], ["Si", 0.8286, 0.1645, 0.9264], ["Si", 0.8368, 0.5714, 0.8862], ["O", 0.0361, 0.9047, 0.7423], ["N", 0.6713, 0.8707, 0.6366], ["O", 0.5677, 0.178, 0.8631], ["N", 0.6349, 0.3237, 0.6376]]}, "structure_after_r2scan": {"lattice_angstrom": [[9.228, 5.328, 0.0], [-9.228, 5.328, 0.0], [0.0, 0.0, 45.686]], "sites_fractional": [["Si", 0.003, 0.4986, 0.6041], ["Si", 0.1655, 0.8355, 0.6021], ["Si", 0.9948, 0.004, 0.5989], ["Si", 0.1737, 0.3354, 0.5999], ["Si", 0.3404, 0.6694, 0.6001], ["Si", 0.325, 0.1638, 0.6], ["Si", 0.5051, 0.5036, 0.5986], ["Si", 0.6648, 0.8368, 0.5995], ["Si", 0.4966, 0.9933, 0.6001], ["Si", 0.6579, 0.3313, 0.6001], ["Si", 0.8344, 0.6675, 0.5996], ["Si", 0.8307, 0.1682, 0.5973], ["C", 0.1669, 0.667, 0.589], ["C", 0.3319, 0.0, 0.5874], ["C", 0.1634, 0.1664, 0.5853], ["C", 0.3362, 0.5022, 0.586], ["C", 0.4992, 0.8332, 0.5844], ["C", 0.494, 0.3314, 0.5856], ["C", 0.6697, 0.6705, 0.5858], ["C", 0.8309, 0.0023, 0.5843], ["C", 0.6625, 0.1662, 0.5863], ["C", 0.8339, 0.4977, 0.5879], ["C", 0.0005, 0.8367, 0.587], ["C", 0.0032, 0.3353, 0.5877], ["Si", 0.1662, 0.6665, 0.5461], ["Si", 0.333, 0.9998, 0.5454], ["Si", 0.166, 0.1666, 0.5445], ["Si", 0.334, 0.5005, 0.5448], ["Si", 0.4999, 0.8332, 0.5443], ["Si", 0.4986, 0.3326, 0.5447], ["Si", 0.6672, 0.6677, 0.5448], ["Si", 0.8327, 0.0, 0.544], ["Si", 0.6652, 0.1662, 0.5448], ["Si", 0.834, 0.4993, 0.5458], ["Si", 0.0004, 0.8342, 0.5453], ["Si", 0.0011, 0.3343, 0.5454], ["C", 0.1667, 0.5, 0.5311], ["C", 0.3333, 0.8333, 0.5311], ["C", 0.1667, 1.0, 0.5311], ["C", 0.3333, 0.3333, 0.5311], ["C", 0.5, 0.6667, 0.5311], ["C", 0.5, 0.1667, 0.5311], ["C", 0.6667, 0.5, 0.5311], ["C", 0.8333, 0.8333, 0.5311], ["C", 0.6667, 1.0, 0.5311], ["C", 0.8333, 0.3333, 0.5311], ["C", 0.0, 0.6667, 0.5311], ["C", 0.0, 0.1667, 0.5311], ["Si", 0.1667, 0.5, 0.4896], ["Si", 0.3333, 0.8333, 0.4896], ["Si", 0.1667, 1.0, 0.4896], ["Si", 0.3333, 0.3333, 0.4896], ["Si", 0.5, 0.6667, 0.4896], ["Si", 0.5, 0.1667, 0.4896], ["Si", 0.6667, 0.5, 0.4896], ["Si", 0.8333, 0.8333, 0.4896], ["Si", 0.6667, 1.0, 0.4896], ["Si", 0.8333, 0.3333, 0.4896], ["Si", 0.0, 0.6667, 0.4896], ["Si", 0.0, 0.1667, 0.4896], ["C", 0.1667, 0.6667, 0.4758], ["C", 0.3333, 0.0, 0.4758], ["C", 0.1667, 0.1667, 0.4758], ["C", 0.3333, 0.5, 0.4758], ["C", 0.5, 0.8333, 0.4758], ["C", 0.5, 0.3333, 0.4758], ["C", 0.6667, 0.6667, 0.4758], ["C", 0.8333, 0.0, 0.4758], ["C", 0.6667, 0.1667, 0.4758], ["C", 0.8333, 0.5, 0.4758], ["C", 0.0, 0.8333, 0.4758], ["C", 0.0, 0.3333, 0.4758], ["Si", 0.1667, 0.6667, 0.4345], ["Si", 0.3333, 0.0, 0.4345], ["Si", 0.1667, 0.1667, 0.4345], ["Si", 0.3333, 0.5, 0.4345], ["Si", 0.5, 0.8333, 0.4345], ["Si", 0.5, 0.3333, 0.4345], ["Si", 0.6667, 0.6667, 0.4345], ["Si", 0.8333, 0.0, 0.4345], ["Si", 0.6667, 0.1667, 0.4345], ["Si", 0.8333, 0.5, 0.4345], ["Si", 0.0, 0.8333, 0.4345], ["Si", 0.0, 0.3333, 0.4345], ["C", 1.0, 0.5, 0.4208], ["C", 0.1667, 0.8333, 0.4208], ["C", 0.0, 0.0, 0.4208], ["C", 0.1667, 0.3333, 0.4208], ["C", 0.3333, 0.6667, 0.4208], ["C", 0.3333, 0.1667, 0.4208], ["C", 0.5, 0.5, 0.4208], ["C", 0.6667, 0.8333, 0.4208], ["C", 0.5, 1.0, 0.4208], ["C", 0.6667, 0.3333, 0.4208], ["C", 0.8333, 0.6667, 0.4208], ["C", 0.8333, 0.1667, 0.4208], ["Si", 1.0, 0.5, 0.3794], ["Si", 0.1667, 0.8333, 0.3794], ["Si", 0.0, 0.0, 0.3794], ["Si", 0.1667, 0.3333, 0.3794], ["Si", 0.3333, 0.6667, 0.3794], ["Si", 0.3333, 0.1667, 0.3794], ["Si", 0.5, 0.5, 0.3794], ["Si", 0.6667, 0.8333, 0.3794], ["Si", 0.5, 1.0, 0.3794], ["Si", 0.6667, 0.3333, 0.3794], ["Si", 0.8333, 0.6667, 0.3794], ["Si", 0.8333, 0.1667, 0.3794], ["C", 0.1667, 0.6667, 0.3656], ["C", 0.3333, 0.0, 0.3656], ["C", 0.1667, 0.1667, 0.3656], ["C", 0.3333, 0.5, 0.3656], ["C", 0.5, 0.8333, 0.3656], ["C", 0.5, 0.3333, 0.3656], ["C", 0.6667, 0.6667, 0.3656], ["C", 0.8333, 0.0, 0.3656], ["C", 0.6667, 0.1667, 0.3656], ["C", 0.8333, 0.5, 0.3656], ["C", 0.0, 0.8333, 0.3656], ["C", 0.0, 0.3333, 0.3656], ["H", 0.1667, 0.6667, 0.3422], ["H", 0.3333, 0.0, 0.3422], ["H", 0.1667, 0.1667, 0.3422], ["H", 0.3333, 0.5, 0.3422], ["H", 0.5, 0.8333, 0.3422], ["H", 0.5, 0.3333, 0.3422], ["H", 0.6667, 0.6667, 0.3422], ["H", 0.8333, 0.0, 0.3422], ["H", 0.6667, 0.1667, 0.3422], ["H", 0.8333, 0.5, 0.3422], ["H", 0.0, 0.8333, 0.3422], ["H", 0.0, 0.3333, 0.3422], ["Si", 0.0006, 0.4979, 0.9997], ["Si", 0.165, 0.8306, 0.9986], ["Si", 0.0028, 0.0016, 0.0052], ["Si", 0.1631, 0.3353, 0.0], ["Si", 0.3399, 0.6642, 1.0], ["Si", 0.337, 0.1739, 0.999], ["Si", 0.5019, 0.4993, 0.0019], ["Si", 0.6635, 0.8273, 0.9991], ["Si", 0.4915, 0.9952, 0.9976], ["Si", 0.6674, 0.3353, 0.0012], ["Si", 0.8371, 0.6664, 0.0005], ["Si", 0.8335, 0.1673, 0.9976], ["C", 0.1704, 0.6671, 0.0123], ["C", 0.3293, 0.001, 0.0123], ["C", 0.1682, 0.1677, 0.0139], ["C", 0.335, 0.4982, 0.0146], ["C", 0.502, 0.8352, 0.0134], ["C", 0.5011, 0.3339, 0.015], ["C", 0.6693, 0.666, 0.0139], ["C", 0.8324, 0.9983, 0.0116], ["C", 0.6644, 0.1637, 0.0116], ["C", 0.8352, 0.5002, 0.0142], ["C", 0.0024, 0.8342, 0.0139], ["C", 0.9957, 0.331, 0.0141], ["Si", 0.1681, 0.667, 0.0544], ["Si", 0.3323, 0.0, 0.0544], ["Si", 0.1674, 0.1667, 0.0556], ["Si", 0.3336, 0.4998, 0.0554], ["Si", 0.5002, 0.8338, 0.0547], ["Si", 0.4998, 0.3333, 0.0557], ["Si", 0.6666, 0.666, 0.0552], ["Si", 0.8327, 0.9998, 0.055], ["Si", 0.6664, 0.166, 0.0541], ["Si", 0.8333, 0.4995, 0.0552], ["Si", 0.0011, 0.8337, 0.0558], ["Si", 0.9985, 0.3329, 0.0549], ["C", 0.1667, 0.5, 0.0688], ["C", 0.3333, 0.8333, 0.0688], ["C", 0.1667, 1.0, 0.0688], ["C", 0.3333, 0.3333, 0.0688], ["C", 0.5, 0.6667, 0.0688], ["C", 0.5, 0.1667, 0.0688], ["C", 0.6667, 0.5, 0.0688], ["C", 0.8333, 0.8333, 0.0688], ["C", 0.6667, 1.0, 0.0688], ["C", 0.8333, 0.3333, 0.0688], ["C", 0.0, 0.6667, 0.0688], ["C", 0.0, 0.1667, 0.0688], ["Si", 0.1667, 0.5, 0.1102], ["Si", 0.3333, 0.8333, 0.1102], ["Si", 0.1667, 1.0, 0.1102], ["Si", 0.3333, 0.3333, 0.1102], ["Si", 0.5, 0.6667, 0.1102], ["Si", 0.5, 0.1667, 0.1102], ["Si", 0.6667, 0.5, 0.1102], ["Si", 0.8333, 0.8333, 0.1102], ["Si", 0.6667, 1.0, 0.1102], ["Si", 0.8333, 0.3333, 0.1102], ["Si", 0.0, 0.6667, 0.1102], ["Si", 0.0, 0.1667, 0.1102], ["C", 0.1667, 0.6667, 0.124], ["C", 0.3333, 0.0, 0.124], ["C", 0.1667, 0.1667, 0.124], ["C", 0.3333, 0.5, 0.124], ["C", 0.5, 0.8333, 0.124], ["C", 0.5, 0.3333, 0.124], ["C", 0.6667, 0.6667, 0.124], ["C", 0.8333, 0.0, 0.124], ["C", 0.6667, 0.1667, 0.124], ["C", 0.8333, 0.5, 0.124], ["C", 0.0, 0.8333, 0.124], ["C", 0.0, 0.3333, 0.124], ["Si", 0.1667, 0.6667, 0.1653], ["Si", 0.3333, 0.0, 0.1653], ["Si", 0.1667, 0.1667, 0.1653], ["Si", 0.3333, 0.5, 0.1653], ["Si", 0.5, 0.8333, 0.1653], ["Si", 0.5, 0.3333, 0.1653], ["Si", 0.6667, 0.6667, 0.1653], ["Si", 0.8333, 0.0, 0.1653], ["Si", 0.6667, 0.1667, 0.1653], ["Si", 0.8333, 0.5, 0.1653], ["Si", 0.0, 0.8333, 0.1653], ["Si", 0.0, 0.3333, 0.1653], ["C", 1.0, 0.5, 0.179], ["C", 0.1667, 0.8333, 0.179], ["C", 0.0, 0.0, 0.179], ["C", 0.1667, 0.3333, 0.179], ["C", 0.3333, 0.6667, 0.179], ["C", 0.3333, 0.1667, 0.179], ["C", 0.5, 0.5, 0.179], ["C", 0.6667, 0.8333, 0.179], ["C", 0.5, 1.0, 0.179], ["C", 0.6667, 0.3333, 0.179], ["C", 0.8333, 0.6667, 0.179], ["C", 0.8333, 0.1667, 0.179], ["Si", 1.0, 0.5, 0.2205], ["Si", 0.1667, 0.8333, 0.2205], ["Si", 0.0, 0.0, 0.2205], ["Si", 0.1667, 0.3333, 0.2205], ["Si", 0.3333, 0.6667, 0.2205], ["Si", 0.3333, 0.1667, 0.2205], ["Si", 0.5, 0.5, 0.2205], ["Si", 0.6667, 0.8333, 0.2205], ["Si", 0.5, 1.0, 0.2205], ["Si", 0.6667, 0.3333, 0.2205], ["Si", 0.8333, 0.6667, 0.2205], ["Si", 0.8333, 0.1667, 0.2205], ["C", 0.1667, 0.6667, 0.2343], ["C", 0.3333, 0.0, 0.2343], ["C", 0.1667, 0.1667, 0.2343], ["C", 0.3333, 0.5, 0.2343], ["C", 0.5, 0.8333, 0.2343], ["C", 0.5, 0.3333, 0.2343], ["C", 0.6667, 0.6667, 0.2343], ["C", 0.8333, 0.0, 0.2343], ["C", 0.6667, 0.1667, 0.2343], ["C", 0.8333, 0.5, 0.2343], ["C", 0.0, 0.8333, 0.2343], ["C", 0.0, 0.3333, 0.2343], ["H", 0.1667, 0.6667, 0.2577], ["H", 0.3333, 0.0, 0.2577], ["H", 0.1667, 0.1667, 0.2577], ["H", 0.3333, 0.5, 0.2577], ["H", 0.5, 0.8333, 0.2577], ["H", 0.5, 0.3333, 0.2577], ["H", 0.6667, 0.6667, 0.2577], ["H", 0.8333, 0.0, 0.2577], ["H", 0.6667, 0.1667, 0.2577], ["H", 0.8333, 0.5, 0.2577], ["H", 0.0, 0.8333, 0.2577], ["H", 0.0, 0.3333, 0.2577], ["O", 0.342, 0.6614, 0.8638], ["O", 0.8391, 0.2354, 0.7828], ["O", 0.559, 0.8737, 0.7732], ["Si", 0.7645, 0.1406, 0.7], ["Al", 0.5487, 0.1789, 0.9006], ["Si", 0.3612, 0.6709, 0.9], ["O", 0.3108, 0.8526, 0.7864], ["N", 0.7347, 0.0908, 0.736], ["Si", 0.5699, 0.4142, 0.6568], ["O", 0.0133, 0.4849, 0.6405], ["N", 0.1906, 0.54, 0.9107], ["O", 0.6999, 0.5663, 0.8711], ["Si", 0.717, 0.8398, 0.6934], ["Si", 0.3671, 0.0197, 0.7788], ["N", 0.2829, 0.975, 0.8519], ["O", 0.3708, 0.6565, 0.9652], ["N", 0.8556, 0.3157, 0.6855], ["Si", 0.1903, 0.5001, 0.7992], ["O", 0.7125, 0.3992, 0.7761], ["N", 0.3517, 0.2198, 0.9613], ["O", 0.5543, 0.3384, 0.9147], ["O", 0.8661, 0.0403, 0.9114], ["O", 0.5308, 0.5069, 0.6339], ["N", 0.9044, 0.572, 0.9181], ["Si", 0.262, 0.2606, 0.6574], ["O", 0.0266, 0.2374, 0.7372], ["O", 0.2139, 0.3678, 0.8097], ["Al", 0.7032, 0.2213, 0.6569], ["Si", 0.2181, 0.9634, 0.8886], ["Si", 0.2149, 0.5331, 0.7325], ["O", 0.8159, 0.1594, 0.6344], ["O", 0.9716, 0.0222, 0.6344], ["O", 0.2195, 0.1552, 0.7323], ["Si", 0.976, 0.7341, 0.9371], ["N", 0.1545, 0.3301, 0.9645], ["O", 0.8264, 0.152, 0.9619], ["Si", 0.6899, 0.9255, 0.7504], ["Si", 0.9944, 0.4836, 0.6779], ["Si", 0.4469, 0.7327, 0.8364], ["N", 0.5223, 0.1222, 0.8015], ["O", 0.6498, 0.3466, 0.966], ["O", 0.8428, 0.6661, 0.6348], ["Si", 0.4822, 0.0433, 0.8381], ["Si", 0.9808, 0.9854, 0.9157], ["Al", 0.0215, 0.4929, 0.9282], ["N", 0.4892, 0.6352, 0.912], ["O", 0.1393, 0.3475, 0.8661], ["O", 0.6987, 0.5101, 0.6799], ["O", 0.3612, 0.0546, 0.9098], ["O", 0.584, 0.7063, 0.842], ["N", 0.857, 0.9877, 0.7702], ["N", 0.8197, 0.0243, 0.6849], ["O", 0.906, 0.6039, 0.811], ["Si", 0.1756, 0.8083, 0.672], ["Si", 0.1413, 0.3716, 0.901], ["O", 0.2429, 0.0495, 0.7949], ["O", 0.0959, 0.0141, 0.8888], ["Si", 0.8683, 0.8475, 0.7525], ["O", 0.3748, 0.6806, 0.6349], ["O", 0.2141, 0.2773, 0.9129], ["O", 0.6106, 0.0927, 0.684], ["O", 0.1348, 0.4873, 0.7658], ["Si", 0.5812, 0.5543, 0.8452], ["Si", 0.9215, 0.4836, 0.8295], ["O", 0.147, 0.2216, 0.6844], ["Si", 0.19, 0.9935, 0.7268], ["Si", 0.1698, 0.2614, 0.7188], ["Si", 0.7073, 0.2621, 0.7939], ["Si", 0.8478, 0.6557, 0.6699], ["O", 0.2905, 0.1544, 0.6356], ["O", 0.1817, 0.1619, 0.8407], ["O", 0.0711, 0.4948, 0.8217], ["O", 0.322, 0.8016, 0.6758], ["O", 0.866, 0.6836, 0.9659], ["O", 0.4525, 0.9756, 0.9632], ["Si", 0.225, 0.0534, 0.8287], ["Si", 0.3885, 0.7638, 0.7745], ["O", 0.8983, 0.8141, 0.9203], ["O", 0.1455, 0.8182, 0.961], ["O", 0.1885, 0.9385, 0.6941], ["O", 0.8276, 0.7862, 0.6819], ["O", 0.7755, 0.3285, 0.8261], ["O", 0.0714, 0.0522, 0.9466], ["Si", 0.8232, 0.0115, 0.648], ["O", 0.2045, 0.3416, 0.6353], ["N", 0.0023, 0.6538, 0.6807], ["O", 0.9991, 0.4986, 0.965], ["O", 0.6487, 0.7981, 0.9636], ["O", 0.9655, 0.3086, 0.9142], ["O", 0.416, 0.4201, 0.8512], ["O", 0.6828, 0.1517, 0.9152], ["O", 0.5202, 0.5068, 0.9631], ["Si", 0.7614, 0.5577, 0.7912], ["O", 0.5471, 0.7852, 0.6853], ["O", 0.3915, 0.827, 0.9109], ["N", 0.7186, 0.8088, 0.7302], ["O", 0.3386, 0.6969, 0.7421], ["O", 0.2843, 0.4297, 0.7267], ["Si", 0.8865, 0.1543, 0.758], ["O", 0.1415, 0.8207, 0.9102], ["Si", 0.5082, 0.6615, 0.9468], ["Si", 0.2023, 0.2281, 0.9473], ["Si", 0.4721, 0.8241, 0.6563], ["O", 0.5076, 0.9073, 0.8373], ["O", 0.4172, 0.3353, 0.675], ["Si", 0.2445, 0.3361, 0.8424], ["O", 0.1604, 0.8438, 0.6378], ["O", 0.4907, 0.9705, 0.6357], ["O", 0.9213, 0.519, 0.8641], ["O", 0.3371, 0.0169, 0.7446], ["O", 0.6318, 0.5224, 0.8144], ["O", 0.1208, 0.5169, 0.7039], ["O", 0.8042, 0.6954, 0.7712], ["Al", 0.3199, 0.8966, 0.9353], ["Si", 0.5198, 0.3506, 0.9483], ["N", 0.3563, 0.6525, 0.804], ["Si", 0.8236, 0.1537, 0.9263], ["Si", 0.8282, 0.5542, 0.8861], ["O", 0.0302, 0.8864, 0.7419], ["N", 0.668, 0.8667, 0.6362], ["O", 0.5583, 0.1608, 0.8631], ["N", 0.6317, 0.3173, 0.6374]]}, "definitions": "The barrier for holes is the channel's valence edge less the insulator's, and that for electrons is the insulator's conduction edge less the channel's. By our own rule, the glass's valence edge passes over one filled level for every 20 anions, which in oxides usually puts it 0.2 to 0.7 eV under the highest, and with nitrogen can put it further. Its conduction edge passes over up to as many empty levels that are spread over fewer than ten atoms.", "run_times": ["r²SCAN and HSE06 on the channel's crystal (8 atoms): 8 s on 16 vCPUs (Intel Xeon).", "melt, quench and vibrations of the glass with PET-MAD, 6 runs (119 atoms): 1,418 to 2,712 s each on 4 vCPUs (AMD EPYC, Intel Xeon).", "r²SCAN relaxation of the glass in the DFT code, 6 runs (119 atoms): 96 to 355 s each on 16 vCPUs (AMD EPYC, Intel Xeon).", "levels of the glass in the DFT code, once with HSE06 and twice with dielectric-dependent PBE0, 6 runs (119 atoms): 161 to 348 s each on 16 vCPUs (AMD EPYC, Intel Xeon).", "melt and quench of the insulator on the channel with PET-MAD, 10 runs (290 atoms): 1,422 to 2,674 s each on 16 vCPUs (AMD EPYC).", "r²SCAN relaxation of the stack in the DFT code, 10 runs (386 atoms): 155 to 430 s each on 16 vCPUs (Intel Xeon)."]}